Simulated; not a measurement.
{"formula": "Rb2KRhH6", "space_group": "Fm-3m", "property": "orbital make-up of the electronic states", "method": {"name": "r²SCAN, with Löwdin's projections of the states", "program": "our DFT code", "known_error": "In our tests on 61 crystals, our DFT code and VASP agreed within 0.05 eV on a centre and 1 point on a share nine times in ten, but another choice of orbitals often changes a share by 10 to 60% of itself, and typically moves a centre by 0.1 eV, or by 0.3 for an early metal's d and 0.7 for a metal's p."}, "notes": ["Our DFT code projects the states on free atoms' orbitals, made orthogonal by Löwdin's method, and our own script averages over energy, so counts and shares are approximate.", "A shell's centre is the mean energy of the middle 80% of its filled states, over all its element's atoms, and its marks are the means around their 10% and 90% points. Its count includes its share of the bonds, so a formally empty shell has one too.", "Energies are from the valence-band top, and states are counted down to −12 eV, or −17 for Rb 4p and K 3p. A shell may have gaps between its marks, so its centre is a mean and needn't be a level. Weight in a distant band can pull a mark far out, and the centre too.", "The shares of the highest filled and the lowest empty state are means over any states that are degenerate with them. Those within 0.3 eV can differ, since a flatter band nearby can outweigh that state.", "These states are calculated without spin–orbit coupling, which would split Rb 4p.", "The remaining notes are on the crystal's structure and ground state.", "The gap in r²SCAN is typically 20 to 30% too narrow, by our tests."], "caution": "Some of these results are doubtful; see the notes after them.", "values": {"filled_shells": {"Rb 4p": {"electrons_per_atom": 6.0, "centre_eV": -10.18, "lower_mark_eV": -10.3, "upper_mark_eV": -10.0}, "K 3p": {"electrons_per_atom": 6.0, "centre_eV": -13.75, "lower_mark_eV": -13.8, "upper_mark_eV": -13.7}, "Rh 4d": {"electrons_per_atom": 8.3, "centre_eV": -0.83, "lower_mark_eV": -3.4, "upper_mark_eV": 0.0}, "H 1s": {"electrons_per_atom": 1.3, "centre_eV": -1.83, "lower_mark_eV": -3.9, "upper_mark_eV": -0.8}}, "shares_within_0.3_eV_of_the_valence_band_top_percent": {"Rh 4d": 98, "H 1s": 1, "the rest": 2}, "shares_within_0.3_eV_of_the_conduction_band_bottom_percent": {"Rh 4d": 26, "H 1s": 24, "the rest": 50}, "shares_of_the_highest_filled_state_percent": {"Rh 4d": 99, "the rest": 1}, "shares_of_the_lowest_empty_state_percent": {"Rh 4d": 27, "H 1s": 20, "the rest": 52}}, "structure": {"cell": {"a": 8.55}, "sites": [["Rb", "8c", 0.25, 0.25, 0.25], ["K", "4a", 0, 0, 0], ["Rh", "4b", 0.5, 0.5, 0.5], ["H", "24e", 0.3047, 0, 0]], "relaxed_in": "r²SCAN", "starting_structure": "a calculated one from the Alexandria database"}, "ground_state": {"method": "r²SCAN", "program": "our DFT code", "energy_above_hull_meV_per_atom": 0, "magnetic_order": "none"}, "notes_on_the_results": {"notes": ["The highest energy at which Rb 4p holds most of the states is −10.01 eV, and the next band begins 5.40 eV above that. The highest energy at which K 3p holds most of the states is −13.71 eV, and the next band begins 3.30 eV above that.", "The rest of the states lies in shells that aren't named, such as most elements' outer s, or in no orbital, as between the atoms. At the conduction-band bottom it is so large that the named shells are a poor description. Most metals' empty p shells aren't projected on, so their neighbours' counts and shares take in part of that weight."]}, "run_times": {"this_property": ["Our DFT code, r²SCAN single point with density of states (10 atoms, 5×5×5 k-mesh, 11×11×11 k-mesh for the density of states): 3 s on 16 vCPUs (AMD EPYC)."]}}